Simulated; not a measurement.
{"material": "Ta₂C on Si(110)", "family": "metallic compounds on silicon and germanium", "design": {"semiconductor": "Si", "face": "(110)", "contact": "Ta2C"}, "name": "Ta₂C on Si(110)", "semiconductor": "Si", "semiconductor_face": "(110)", "contact": "Ta2C", "contact_structure": "relaxed from COD 8101059", "contact_space_group": "P-3m1", "spin": "none, so any magnetic order is left out", "terminating_element": null, "segregated_element": null, "method": "Periodic cells of alternating semiconductor and contact, each with two interfaces and its own orientation of the contact, which takes the strain. The learned potential PET-MAD chose each cell's endings and arrangement. Our DFT code then relaxed all but the semiconductor's middle in r²SCAN (PAW, 480 eV). A barrier joins r²SCAN's Fermi level to the bulk's HSE06 band edges through the electrostatic potential in that middle, with spin–orbit coupling in the valence edge. It and the interface energy are means of the cell's two interfaces. The interface energy is against the bulk semiconductor and the strained contact, whose strain energy is the learned potential's, at the chemical potentials given, which are in the middle of any range that is left free, and against the pure element for any added atoms. That with no reservoir has each cell at the potentials that favour it least, of those that the two crystals allow. A relaxation has settled once its forces are under 0.12 eV/Å and the next step promises under 0.03 eV, or once they are under 0.35 eV/Å and two steps have gained under 0.03 eV.", "check_against_measurements": {"summary": "This method failed its comparison with measurements on such contacts. Against published barriers of 12 compound contacts on Si and Ge, half of them sputtered nitrides and most with one reading, it was 0.30 eV off (root mean square). The difference between two contacts was 0.36 eV off, which is worse than the 0.26 eV of predicting none, and had the right sign in only 7 of 18 pairs that differ by 0.2 eV or more. Three of the nitrides, including the worst miss, had an amorphous layer at the interface, which the calculation lacks, but it fails without them too. SiGe and interface energies are unchecked. So these values are this method's, and aren't known to be a real contact's.", "properties": {}}, "notes": ["every interface is clean and at 0 K; the search lets the outer 3 to 4 Å of each crystal mix, which for a reactive metal can take up most or all of the contact, as that may be only 11 Å thick", "the search is short and can miss the lowest arrangement, and the barriers have no image lowering or band bending", "the k-mesh is shifted to leave out the zone's centre, so states at a band's very edge aren't sampled; a negative barrier means that the Fermi level lies in the band, and its size is rough", "VASP supplied the band edges' small steps from the k-mesh to the true extrema, and the spin–orbit shift"], "electron_barrier_eV": 0.36, "hole_barrier_eV": 0.76, "hse06_band_gap_eV": 1.12, "interface_energy_J_per_m2": 1.03, "interface_energy_with_no_reservoir_J_per_m2": 1.05, "values_are": "means over the cells", "cells_without_a_result": 0, "barrier_standard_error_eV": 0.08, "barrier_standard_error_is": "from the 0.14 eV by which such a contact's cells usually scatter", "chemical_potentials_against_the_elements_eV": {"Si": 0.0, "Ta": -0.55, "C": -1.1}, "cells": [{"contact_face": "(0001)", "contact_strains_percent": [1.0, -1.1], "area_angstrom2": 83.7, "formula": "C30Si104Ta60", "electron_barrier_eV": 0.4, "hole_barrier_eV": 0.72, "interface_energy_J_per_m2": 0.9, "k_mesh": [6, 2, 1], "largest_force_eV_per_angstrom": 0.092, "relaxation_settled": true, "thickest_mixed_layer_angstrom": 0.0, "contact_atoms": 90, "contact_atoms_over_3.6_angstrom_from_the_semiconductors": 58, "structure_from_the_learned_potential": {"lattice_angstrom": [[0.0, 5.44, 0.0], [-15.386, 0.0, 0.0], [2.681, -1.049, 39.837]], "species": ["Ta", "Ta", "Ta", "Ta", "Ta", "Ta", "Ta", "Ta", "Ta", "Ta", "C", "C", "C", "C", "C", "C", "C", "C", "C", "C", "Ta", "Ta", "Ta", "Ta", "Ta", "Ta", "Ta", "Ta", "Ta", "Ta", "Si", "Si", "Si", "Si", "Si", "Si", "Si", "Si", "Si", "Si", "Si", "Si", "Si", "Si", "Si", "Si", "Si", "Si", "Si", "Si", "Si", "Si", "Si", "Si", "Si", "Si", "Si", "Si", "Si", "Si", "Si", "Si", "Si", "Si", "Si", "Si", "Si", "Si", "Si", "Si", "Si", "Si", "Si", "Si", "Si", "Si", "Si", "Si", "Si", "Si", "Si", "Si", "Si", "Si", "Si", "Si", "Si", "Si", "Si", "Si", "Si", "Si", "Si", "Si", "Si", "Si", "Si", "Si", "Si", "Si", "Si", "Si", "Si", "Si", "Si", "Si", "Si", "Si", "Si", "Si", "Si", "Si", "Si", "Si", "Si", "Si", "Si", "Si", "Si", "Si", "Si", "Si", "Si", "Si", "Si", "Si", "Si", "Si", "Si", "Si", "Si", "Si", "Si", "Si", "Ta", "Ta", "Ta", "Ta", "Ta", "Ta", "Ta", "Ta", "Ta", "Ta", "C", "C", "C", "C", "C", "C", "C", "C", "C", "C", "Ta", "Ta", "Ta", "Ta", "Ta", "Ta", "Ta", "Ta", "Ta", "Ta", "Ta", "Ta", "Ta", "Ta", "Ta", "Ta", "Ta", "Ta", "Ta", "Ta", "C", "C", "C", "C", "C", "C", "C", "C", "C", "C", "Ta", "Ta", "Ta", "Ta", "Ta", "Ta", "Ta", "Ta", "Ta", "Ta"], "cartesian_positions_angstrom": [[-7.337, 1.657, -16.266], [-4.262, 1.655, -16.27], [-5.805, 4.391, -16.267], [-2.716, 4.394, -16.258], [-8.888, 4.393, -16.247], [-1.171, 1.678, -16.235], [-10.431, 1.678, -16.226], [-11.967, 4.42, -16.191], [-15.014, 4.425, -16.194], [-13.496, 1.703, -16.164], [-5.804, 2.58, -15.06], [-4.276, 5.285, -15.038], [-7.32, 5.278, -15.032], [-8.87, 2.547, -15.021], [-2.731, 2.55, -15.023], [-1.205, 5.34, -14.979], [-10.404, 5.346, -14.96], [-15.042, 2.602, -14.934], [-11.946, 2.596, -14.926], [-13.485, 5.349, -14.913], [-10.386, 3.513, -13.804], [-1.227, 3.514, -13.804], [-4.273, 3.457, -13.803], [-7.344, 3.448, -13.768], [-8.817, 0.749, -13.735], [-2.771, 0.757, -13.729], [-5.796, 0.79, -13.697], [-13.479, 3.559, -13.67], [-15.063, 0.772, -13.648], [-11.926, 0.789, -13.635], [-10.041, 2.092, -11.775], [-1.206, 1.988, -11.756], [-4.483, 4.943, -11.728], [-11.683, 4.205, -11.712], [-7.07, 4.956, -11.713], [-15.241, 4.14, -11.673], [-5.774, 2.806, -11.682], [-13.795, 2.029, -11.638], [-1.816, 1.271, -9.624], [-9.694, 1.311, -9.619], [-11.551, 5.276, -9.611], [-3.894, 0.209, -9.603], [-7.632, 0.212, -9.58], [-15.357, 5.238, -9.562], [-5.764, 1.66, -9.567], [-13.463, 1.176, -9.52], [-3.82, 4.16, -7.741], [-7.703, 4.162, -7.729], [-1.925, 2.706, -7.735], [-9.609, 2.728, -7.724], [-13.454, 2.627, -7.664], [-11.555, 4.003, -7.663], [-15.365, 3.973, -7.637], [-5.763, 2.874, -7.626], [-13.457, 1.311, -5.738], [-9.612, 1.373, -5.782], [-5.764, 1.386, -5.783], [-1.924, 1.367, -5.782], [-11.526, -0.017, -5.775], [-7.698, 0.025, -5.769], [-3.836, 0.018, -5.773], [-0.008, -0.019, -5.773], [-11.539, 4.08, -3.846], [-7.693, 4.08, -3.846], [-3.846, 4.08, -3.846], [0.0, 4.08, -3.846], [-9.616, 2.72, -3.846], [-5.77, 2.72, -3.846], [-1.923, 2.72, -3.846], [-13.462, 2.72, -3.846], [-9.616, 1.36, -1.923], [-5.77, 1.36, -1.923], [-1.923, 1.36, -1.923], [-13.462, 1.36, -1.923], [-7.693, 0.0, -1.923], [-3.846, 0.0, -1.923], [0.0, 0.0, -1.923], [-11.539, 0.0, -1.923], [-7.693, 4.08, 0.0], [-3.846, 4.08, 0.0], [0.0, 4.08, 0.0], [-11.539, 4.08, 0.0], [-5.77, 2.72, 0.0], [-1.923, 2.72, 0.0], [-13.462, 2.72, 0.0], [-9.616, 2.72, 0.0], [-5.77, 1.36, 1.923], [-1.923, 1.36, 1.923], [-13.462, 1.36, 1.923], [-9.616, 1.36, 1.923], [-3.846, 0.0, 1.923], [0.0, 0.0, 1.923], [-11.539, 0.0, 1.923], [-7.693, 0.0, 1.923], [-3.846, 4.08, 3.846], [0.0, 4.08, 3.846], [-11.539, 4.08, 3.846], [-7.693, 4.08, 3.846], [-1.923, 2.72, 3.846], [-13.462, 2.72, 3.846], [-9.616, 2.72, 3.846], [-5.77, 2.72, 3.846], [-1.936, 1.378, 5.772], [-13.455, 1.376, 5.775], [-9.627, 1.334, 5.768], [-5.765, 1.342, 5.773], [-0.001, 0.046, 5.739], [-11.543, -0.014, 5.782], [-7.694, -0.027, 5.784], [-3.854, -0.007, 5.782], [-7.698, 3.927, 7.629], [-1.914, 2.829, 7.633], [-13.49, 2.793, 7.662], [-15.386, 4.172, 7.666], [-11.546, 4.072, 7.724], [-3.858, 4.096, 7.734], [-9.64, 2.64, 7.725], [-5.755, 2.643, 7.738], [-0.014, 0.185, 9.522], [-7.704, 5.144, 9.57], [-1.909, 1.561, 9.556], [-9.574, 1.151, 9.576], [-5.832, 1.154, 9.6], [-13.486, 1.522, 9.614], [-11.631, 0.044, 9.623], [-3.755, 0.089, 9.625], [-0.352, 4.773, 11.64], [-7.721, 3.995, 11.686], [-1.793, 2.658, 11.668], [-9.015, 1.84, 11.713], [-13.622, 2.605, 11.71], [-6.433, 1.858, 11.722], [-3.118, 4.816, 11.75], [-11.958, 4.696, 11.781], [-13.86, 0.579, 13.637], [-1.613, 0.597, 13.645], [-0.028, 3.245, 13.67], [-7.74, 0.579, 13.699], [-4.708, 0.612, 13.721], [-10.763, 0.618, 13.74], [-9.29, 3.357, 13.769], [-6.218, 3.348, 13.8], [-3.161, 3.296, 13.798], [-12.326, 3.29, 13.81], [-0.033, 1.456, 14.915], [-13.883, 4.208, 14.932], [-1.592, 4.205, 14.93], [-12.343, 1.458, 14.97], [-3.144, 1.467, 14.97], [-4.671, 4.26, 15.01], [-10.812, 4.258, 15.029], [-9.263, 1.527, 15.035], [-6.218, 1.522, 15.03], [-7.748, 4.225, 15.058], [-0.047, 5.1, 16.16], [-1.565, 2.38, 16.185], [-13.904, 2.382, 16.196], [-3.11, 5.128, 16.222], [-12.37, 5.123, 16.234], [-4.655, 2.414, 16.242], [-10.828, 2.41, 16.255], [-7.747, 2.415, 16.263], [-6.202, 5.151, 16.258], [-9.279, 5.147, 16.268], [-4.666, 0.613, 18.659], [-3.12, 3.33, 18.643], [-7.748, 0.609, 18.687], [-6.207, 3.331, 18.673], [-10.817, 0.61, 18.681], [-9.285, 3.328, 18.687], [-13.885, 0.611, 18.65], [-12.351, 3.329, 18.667], [-1.577, 0.611, 18.636], [-0.036, 3.329, 18.635], [-6.203, 1.519, 19.925], [-4.66, 4.238, 19.907], [-9.285, 1.518, 19.945], [-7.745, 4.239, 19.939], [-12.356, 1.518, 19.927], [-10.821, 4.237, 19.941], [-0.04, 1.52, 19.897], [-13.891, 4.238, 19.911], [-3.116, 1.518, 19.895], [-1.577, 4.238, 19.891], [-4.656, 2.425, 21.159], [-3.115, 5.146, 21.146], [-7.741, 2.425, 21.19], [-6.196, 5.142, 21.173], [-10.824, 2.425, 21.202], [-9.284, 5.143, 21.2], [-13.896, 2.426, 21.172], [-12.361, 5.144, 21.187], [-1.578, 2.426, 21.148], [-0.045, 5.144, 21.154]]}, "structure_relaxed_in_r2scan": {"lattice_angstrom": [[0.0, 5.44, 0.0], [-15.386, 0.0, 0.0], [2.719, -0.933, 39.934]], "species": ["Ta", "Ta", "Ta", "Ta", "Ta", "Ta", "Ta", "Ta", "Ta", "Ta", "C", "C", "C", "C", "C", "C", "C", "C", "C", "C", "Ta", "Ta", "Ta", "Ta", "Ta", "Ta", "Ta", "Ta", "Ta", "Ta", "Si", "Si", "Si", "Si", "Si", "Si", "Si", "Si", "Si", "Si", "Si", "Si", "Si", "Si", "Si", "Si", "Si", "Si", "Si", "Si", "Si", "Si", "Si", "Si", "Si", "Si", "Si", "Si", "Si", "Si", "Si", "Si", "Si", "Si", "Si", "Si", "Si", "Si", "Si", "Si", "Si", "Si", "Si", "Si", "Si", "Si", "Si", "Si", "Si", "Si", "Si", "Si", "Si", "Si", "Si", "Si", "Si", "Si", "Si", "Si", "Si", "Si", "Si", "Si", "Si", "Si", "Si", "Si", "Si", "Si", "Si", "Si", "Si", "Si", "Si", "Si", "Si", "Si", "Si", "Si", "Si", "Si", "Si", "Si", "Si", "Si", "Si", "Si", "Si", "Si", "Si", "Si", "Si", "Si", "Si", "Si", "Si", "Si", "Si", "Si", "Si", "Si", "Si", "Si", "Ta", "Ta", "Ta", "Ta", "Ta", "Ta", "Ta", "Ta", "Ta", "Ta", "C", "C", "C", "C", "C", "C", "C", "C", "C", "C", "Ta", "Ta", "Ta", "Ta", "Ta", "Ta", "Ta", "Ta", "Ta", "Ta", "Ta", "Ta", "Ta", "Ta", "Ta", "Ta", "Ta", "Ta", "Ta", "Ta", "C", "C", "C", "C", "C", "C", "C", "C", "C", "C", "Ta", "Ta", "Ta", "Ta", "Ta", "Ta", "Ta", "Ta", "Ta", "Ta"], "cartesian_positions_angstrom": [[-7.398, 1.596, -16.276], [-4.31, 1.601, -16.29], [-5.852, 4.337, -16.309], [-2.776, 4.34, -16.292], [-8.941, 4.332, -16.263], [-1.229, 1.627, -16.279], [-10.479, 1.622, -16.264], [-12.018, 4.366, -16.239], [-15.086, 4.374, -16.28], [-13.554, 1.645, -16.243], [-5.852, 2.514, -15.08], [-4.328, 5.23, -15.062], [-7.372, 5.211, -15.048], [-8.919, 2.498, -15.027], [-2.788, 2.509, -15.058], [-1.266, 5.283, -15.037], [-10.469, 5.285, -15.018], [-15.097, 2.565, -15.026], [-12.009, 2.569, -15.011], [-13.548, 5.296, -14.998], [-10.448, 3.432, -13.783], [-1.281, 3.467, -13.846], [-4.325, 3.423, -13.831], [-7.361, 3.401, -13.809], [-8.907, 0.664, -13.729], [-2.802, 0.722, -13.757], [-5.845, 0.698, -13.731], [-13.58, 3.492, -13.785], [-15.121, 0.705, -13.717], [-12.005, 0.789, -13.714], [-10.168, 1.872, -11.801], [-1.195, 1.944, -11.794], [-4.512, 4.903, -11.732], [-10.986, 4.869, -11.768], [-7.099, 4.905, -11.703], [-15.22, 4.133, -11.742], [-5.805, 2.78, -11.691], [-13.89, 1.942, -11.74], [-1.795, 1.251, -9.635], [-9.671, 1.42, -9.553], [-11.468, 5.364, -9.527], [-3.879, 0.17, -9.607], [-7.653, 0.21, -9.568], [-15.328, 5.219, -9.594], [-5.757, 1.62, -9.58], [-13.447, 1.192, -9.57], [-3.807, 4.142, -7.737], [-7.675, 4.191, -7.701], [-1.91, 2.691, -7.744], [-9.575, 2.789, -7.667], [-13.447, 2.625, -7.69], [-11.549, 4.011, -7.643], [-15.355, 3.973, -7.647], [-5.754, 2.863, -7.639], [-13.455, 1.322, -5.748], [-9.602, 1.377, -5.775], [-5.748, 1.39, -5.784], [-1.916, 1.365, -5.785], [-11.527, -0.006, -5.766], [-7.68, 0.041, -5.751], [-3.823, 0.012, -5.776], [0.001, -0.02, -5.778], [-11.539, 4.08, -3.846], [-7.693, 4.08, -3.846], [-3.846, 4.08, -3.846], [0.0, 4.08, -3.846], [-9.616, 2.72, -3.846], [-5.77, 2.72, -3.846], [-1.923, 2.72, -3.846], [-13.462, 2.72, -3.846], [-9.616, 1.36, -1.923], [-5.77, 1.36, -1.923], [-1.923, 1.36, -1.923], [-13.462, 1.36, -1.923], [-7.693, 0.0, -1.923], [-3.846, 0.0, -1.923], [0.0, 0.0, -1.923], [-11.539, 0.0, -1.923], [-7.693, 4.08, 0.0], [-3.846, 4.08, 0.0], [0.0, 4.08, 0.0], [-11.539, 4.08, 0.0], [-5.77, 2.72, 0.0], [-1.923, 2.72, 0.0], [-13.462, 2.72, 0.0], [-9.616, 2.72, 0.0], [-5.77, 1.36, 1.923], [-1.923, 1.36, 1.923], [-13.462, 1.36, 1.923], [-9.616, 1.36, 1.923], [-3.846, 0.0, 1.923], [0.0, 0.0, 1.923], [-11.539, 0.0, 1.923], [-7.693, 0.0, 1.923], [-3.846, 4.08, 3.846], [0.0, 4.08, 3.846], [-11.539, 4.08, 3.846], [-7.693, 4.08, 3.846], [-1.923, 2.72, 3.846], [-13.462, 2.72, 3.846], [-9.616, 2.72, 3.846], [-5.77, 2.72, 3.846], [-1.928, 1.377, 5.774], [-13.452, 1.365, 5.763], [-9.608, 1.32, 5.752], [-5.75, 1.347, 5.775], [0.004, 0.04, 5.743], [-11.528, -0.017, 5.775], [-7.676, -0.03, 5.784], [-3.844, -0.008, 5.784], [-7.681, 3.934, 7.636], [-1.899, 2.821, 7.642], [-13.477, 2.791, 7.635], [-15.378, 4.169, 7.678], [-11.506, 4.018, 7.674], [-3.838, 4.103, 7.741], [-9.605, 2.612, 7.702], [-5.736, 2.653, 7.736], [0.008, 0.157, 9.556], [-7.687, 5.171, 9.58], [-1.87, 1.57, 9.585], [-9.578, 1.15, 9.566], [-5.807, 1.18, 9.602], [-13.412, 1.441, 9.517], [-11.603, -0.044, 9.558], [-3.723, 0.099, 9.632], [-0.413, 4.842, 11.726], [-7.728, 4.003, 11.689], [-1.752, 2.653, 11.73], [-9.031, 1.875, 11.707], [-13.011, 1.97, 11.762], [-6.441, 1.882, 11.724], [-3.108, 4.839, 11.783], [-12.084, 4.929, 11.806], [-13.901, 0.553, 13.707], [-1.637, 0.631, 13.707], [-0.092, 3.286, 13.763], [-7.751, 0.642, 13.728], [-4.706, 0.616, 13.748], [-10.801, 0.671, 13.734], [-9.265, 3.376, 13.812], [-6.232, 3.356, 13.824], [-3.186, 3.312, 13.837], [-12.345, 3.348, 13.78], [-0.061, 1.482, 14.984], [-13.907, 4.209, 14.999], [-1.614, 4.214, 15.011], [-12.369, 1.494, 15.012], [-3.168, 1.496, 15.025], [-4.692, 4.27, 15.049], [-10.819, 4.28, 15.029], [-9.272, 1.566, 15.052], [-6.231, 1.548, 15.055], [-7.754, 4.264, 15.079], [-0.067, 5.132, 16.228], [-1.598, 2.407, 16.261], [-13.917, 2.411, 16.233], [-3.13, 5.152, 16.267], [-12.38, 5.156, 16.262], [-4.678, 2.438, 16.28], [-10.842, 2.446, 16.265], [-7.754, 2.439, 16.309], [-6.212, 5.176, 16.284], [-9.3, 5.18, 16.279], [-4.679, 0.645, 18.714], [-3.139, 3.363, 18.708], [-7.758, 0.65, 18.73], [-6.219, 3.371, 18.723], [-10.834, 0.653, 18.708], [-9.298, 3.372, 18.719], [-13.911, 0.649, 18.694], [-12.371, 3.371, 18.703], [-1.596, 0.644, 18.701], [-0.06, 3.37, 18.69], [-6.218, 1.559, 19.974], [-4.678, 4.277, 19.968], [-9.298, 1.564, 19.974], [-7.76, 4.281, 19.979], [-12.372, 1.564, 19.957], [-10.836, 4.284, 19.967], [-0.059, 1.56, 19.948], [-13.907, 4.284, 19.952], [-3.136, 1.556, 19.958], [-1.596, 4.278, 19.952], [-4.678, 2.467, 21.22], [-3.137, 5.188, 21.206], [-7.76, 2.473, 21.23], [-6.218, 5.189, 21.23], [-10.836, 2.475, 21.229], [-9.3, 5.197, 21.232], [-13.909, 2.477, 21.205], [-12.369, 5.199, 21.21], [-1.596, 2.469, 21.203], [-0.058, 5.193, 21.208]]}}, {"contact_face": "(0001)", "contact_strains_percent": [3.1, 1.0], "area_angstrom2": 104.6, "formula": "C36Si131Ta72", "electron_barrier_eV": 0.36, "hole_barrier_eV": 0.76, "interface_energy_J_per_m2": 0.99, "k_mesh": [6, 2, 1], "largest_force_eV_per_angstrom": 0.109, "relaxation_settled": true, "thickest_mixed_layer_angstrom": 0.0, "contact_atoms": 108, "contact_atoms_over_3.6_angstrom_from_the_semiconductors": 69, "structure_from_the_learned_potential": {"lattice_angstrom": [[0.0, 5.44, 0.0], [-19.232, 0.0, 0.0], [8.827, -1.249, 39.627]], "species": ["Ta", "Ta", "Ta", "Ta", "Ta", "Ta", "Ta", "Ta", "Ta", "Ta", "Ta", "Ta", "C", "C", "C", "C", "C", "C", "C", "C", "C", "C", "C", "C", "Ta", "Ta", "Ta", "Ta", "Ta", "Ta", "Ta", "Ta", "Ta", "Ta", "Ta", "Ta", "Si", "Si", "Si", "Si", "Si", "Si", "Si", "Si", "Si", "Si", "Si", "Si", "Si", "Si", "Si", "Si", "Si", "Si", "Si", "Si", "Si", "Si", "Si", "Si", "Si", "Si", "Si", "Si", "Si", "Si", "Si", "Si", "Si", "Si", "Si", "Si", "Si", "Si", "Si", "Si", "Si", "Si", "Si", "Si", "Si", "Si", "Si", "Si", "Si", "Si", "Si", "Si", "Si", "Si", "Si", "Si", "Si", "Si", "Si", "Si", "Si", "Si", "Si", "Si", "Si", "Si", "Si", "Si", "Si", "Si", "Si", "Si", "Si", "Si", "Si", "Si", "Si", "Si", "Si", "Si", "Si", "Si", "Si", "Si", "Si", "Si", "Si", "Si", "Si", "Si", "Si", "Si", "Si", "Si", "Si", "Si", "Si", "Si", "Si", "Si", "Si", "Si", "Si", "Si", "Si", "Si", "Si", "Si", "Si", "Si", "Si", "Si", "Si", "Si", "Si", "Si", "Si", "Si", "Si", "Si", "Si", "Si", "Si", "Si", "Si", "Si", "Si", "Si", "Si", "Si", "Si", "Ta", "Ta", "Ta", "Ta", "Ta", "Ta", "Ta", "Ta", "Ta", "Ta", "Ta", "Ta", "C", "C", "C", "C", "C", "C", "C", "C", "C", "C", "C", "C", "Ta", "Ta", "Ta", "Ta", "Ta", "Ta", "Ta", "Ta", "Ta", "Ta", "Ta", "Ta", "Ta", "Ta", "Ta", "Ta", "Ta", "Ta", "Ta", "Ta", "Ta", "Ta", "Ta", "Ta", "C", "C", "C", "C", "C", "C", "C", "C", "C", "C", "C", "C", "Ta", "Ta", "Ta", "Ta", "Ta", "Ta", "Ta", "Ta", "Ta", "Ta", "Ta", "Ta"], "cartesian_positions_angstrom": [[-8.198, 1.679, -16.199], [-12.992, 4.417, -16.229], [-6.589, 4.421, -16.179], [-16.224, 4.456, -16.214], [-4.98, 1.715, -16.159], [-14.593, 1.728, -16.22], [-9.811, 4.415, -16.188], [-17.837, 1.762, -16.178], [-11.388, 1.691, -16.193], [-3.37, 4.47, -16.124], [-0.177, 4.487, -16.121], [-1.798, 1.768, -16.103], [-8.203, 5.311, -14.993], [-9.811, 2.593, -15.001], [-14.577, 5.355, -15.016], [-16.202, 2.654, -15.002], [-6.594, 2.58, -14.97], [-13.007, 2.614, -15.008], [-5.018, 5.369, -14.936], [-11.379, 5.292, -14.966], [-17.803, 5.384, -14.924], [-1.791, 5.396, -14.892], [-3.391, 2.653, -14.882], [-0.17, 2.684, -14.899], [-16.185, 0.84, -13.825], [-8.203, 3.465, -13.823], [-5.021, 3.539, -13.782], [-14.611, 3.576, -13.785], [-12.961, 0.752, -13.774], [-6.62, 0.793, -13.716], [-0.198, 0.88, -13.687], [-3.434, 0.794, -13.653], [-17.745, 3.508, -13.668], [-11.432, 3.446, -13.689], [-1.744, 3.619, -13.644], [-9.753, 0.788, -13.676], [-17.679, 1.529, -11.825], [-16.244, 4.68, -11.784], [-8.209, 4.951, -11.766], [-4.943, 1.996, -11.75], [-13.492, 2.277, -11.775], [-13.299, 4.606, -11.759], [-19.048, 4.651, -11.716], [-3.575, 4.178, -11.678], [-2.245, 2.035, -11.65], [-9.602, 2.765, -11.674], [-10.8, 4.903, -11.64], [-5.63, 1.277, -9.637], [-15.467, 5.377, -9.644], [-7.711, 0.2, -9.612], [-13.526, 1.348, -9.633], [-3.784, 5.245, -9.56], [-1.912, 1.207, -9.512], [-9.576, 1.654, -9.555], [-11.457, 0.221, -9.545], [-17.38, 1.296, -9.515], [-19.233, 5.308, -9.48], [-7.648, 4.162, -7.742], [-5.759, 2.702, -7.74], [-11.54, 4.166, -7.716], [-13.46, 2.762, -7.736], [-1.932, 2.621, -7.643], [-15.398, 4.063, -7.711], [-17.315, 2.711, -7.663], [-3.824, 3.981, -7.632], [-0.032, 3.973, -7.604], [-9.591, 2.882, -7.62], [-13.46, 1.398, -5.793], [-9.605, 1.388, -5.784], [-5.77, 1.375, -5.782], [-1.93, 1.307, -5.723], [-17.3, 1.337, -5.76], [-11.547, 0.036, -5.763], [-7.676, 0.018, -5.772], [-3.865, -0.02, -5.769], [0.002, -0.018, -5.756], [-15.368, -0.001, -5.785], [-11.539, 4.08, -3.846], [-7.693, 4.08, -3.846], [-3.846, 4.08, -3.846], [0.0, 4.08, -3.846], [-15.386, 4.08, -3.846], [-9.616, 2.72, -3.846], [-5.77, 2.72, -3.846], [-1.923, 2.72, -3.846], [-17.309, 2.72, -3.846], [-13.462, 2.72, -3.846], [-9.616, 1.36, -1.923], [-5.77, 1.36, -1.923], [-1.923, 1.36, -1.923], [-17.309, 1.36, -1.923], [-13.462, 1.36, -1.923], [-7.693, 0.0, -1.923], [-3.846, 0.0, -1.923], [-19.232, 0.0, -1.923], [-15.386, 0.0, -1.923], [-11.539, 0.0, -1.923], [-7.693, 4.08, 0.0], [-3.846, 4.08, 0.0], [0.0, 4.08, 0.0], [-15.386, 4.08, 0.0], [-11.539, 4.08, 0.0], [-5.77, 2.72, 0.0], [-1.923, 2.72, 0.0], [-17.309, 2.72, 0.0], [-13.462, 2.72, 0.0], [-9.616, 2.72, 0.0], [-5.77, 1.36, 1.923], [-1.923, 1.36, 1.923], [-17.309, 1.36, 1.923], [-13.462, 1.36, 1.923], [-9.616, 1.36, 1.923], [-3.846, 0.0, 1.923], [-19.232, 0.0, 1.923], [-15.386, 0.0, 1.923], [-11.539, 0.0, 1.923], [-7.693, 0.0, 1.923], [-3.846, 4.08, 3.846], [0.0, 4.08, 3.846], [-15.386, 4.08, 3.846], [-11.539, 4.08, 3.846], [-7.693, 4.08, 3.846], [-1.923, 2.72, 3.846], [-17.309, 2.72, 3.846], [-13.462, 2.72, 3.846], [-9.616, 2.72, 3.846], [-5.77, 2.72, 3.846], [-1.909, 1.367, 5.768], [-17.32, 1.33, 5.774], [-13.455, 1.33, 5.773], [-9.635, 1.367, 5.768], [-5.772, 1.394, 5.765], [0.003, -0.027, 5.794], [-15.388, -0.045, 5.803], [-11.548, -0.027, 5.795], [-7.694, 0.046, 5.73], [-3.852, 0.046, 5.729], [-15.391, 3.881, 7.64], [-1.96, 2.793, 7.641], [-9.592, 2.791, 7.642], [-5.776, 2.812, 7.647], [-3.864, 4.152, 7.641], [-7.688, 4.152, 7.641], [-11.534, 4.063, 7.749], [-19.248, 4.063, 7.749], [-13.435, 2.607, 7.754], [-17.347, 2.608, 7.754], [-3.895, 0.135, 9.496], [-7.664, 0.133, 9.498], [-15.392, 5.1, 9.585], [-2.003, 1.507, 9.557], [-9.552, 1.509, 9.56], [-5.779, 1.506, 9.578], [-13.494, 1.097, 9.612], [-17.287, 1.1, 9.614], [-0.152, 0.036, 9.659], [-11.4, 0.032, 9.663], [-7.939, 4.706, 11.619], [-3.606, 4.706, 11.612], [-2.257, 2.59, 11.655], [-9.297, 2.586, 11.663], [-15.386, 3.952, 11.706], [-14.086, 1.809, 11.725], [-16.68, 1.805, 11.726], [-5.774, 2.36, 11.74], [-10.65, 4.748, 11.765], [-0.898, 4.746, 11.76], [-5.776, 0.451, 13.603], [-7.41, 3.147, 13.614], [-4.138, 3.148, 13.61], [-9.08, 0.504, 13.647], [-2.468, 0.504, 13.641], [-15.386, 0.498, 13.691], [-18.524, 0.516, 13.72], [-12.248, 0.517, 13.728], [-16.962, 3.267, 13.794], [-13.81, 3.266, 13.796], [-0.89, 3.204, 13.796], [-10.653, 3.206, 13.806], [-5.774, 4.067, 14.814], [-7.383, 1.339, 14.83], [-4.164, 1.338, 14.824], [-9.022, 4.106, 14.895], [-2.522, 4.104, 14.886], [-10.637, 1.371, 14.952], [-0.906, 1.37, 14.941], [-12.207, 4.169, 14.988], [-18.565, 4.168, 14.979], [-16.963, 1.434, 14.999], [-13.807, 1.435, 15.004], [-15.385, 4.135, 15.036], [-7.38, 4.977, 16.061], [-5.772, 2.262, 16.052], [-4.165, 4.977, 16.054], [-8.964, 2.272, 16.116], [-2.58, 2.272, 16.105], [-0.958, 5.029, 16.167], [-10.585, 5.031, 16.182], [-12.19, 2.324, 16.198], [-18.582, 2.321, 16.187], [-13.793, 5.057, 16.212], [-16.98, 5.057, 16.206], [-15.386, 2.313, 16.213], [-12.19, 0.491, 18.614], [-10.592, 3.206, 18.591], [-15.379, 0.482, 18.624], [-13.786, 3.207, 18.623], [-18.588, 0.482, 18.592], [-16.98, 3.204, 18.61], [-2.568, 0.475, 18.542], [-0.961, 3.196, 18.567], [-5.78, 0.478, 18.515], [-4.173, 3.194, 18.519], [-8.989, 0.485, 18.56], [-7.386, 3.2, 18.53], [-13.78, 1.395, 19.85], [-12.18, 4.114, 19.841], [-16.989, 1.389, 19.831], [-15.383, 4.111, 19.844], [-0.974, 1.381, 19.79], [-18.598, 4.104, 19.811], [-4.179, 1.381, 19.751], [-2.578, 4.099, 19.768], [-7.377, 1.388, 19.762], [-5.777, 4.105, 19.749], [-10.58, 1.394, 19.819], [-8.978, 4.111, 19.79], [-12.178, 2.3, 21.069], [-10.567, 5.019, 21.048], [-15.385, 2.298, 21.062], [-13.781, 5.017, 21.071], [-18.605, 2.287, 21.03], [-16.993, 5.009, 21.046], [-2.584, 2.284, 20.998], [-0.982, 5.005, 21.014], [-5.773, 2.292, 20.981], [-4.18, 5.006, 20.984], [-8.967, 2.295, 21.019], [-7.37, 5.014, 20.993]]}, "structure_relaxed_in_r2scan": {"lattice_angstrom": [[0.0, 5.44, 0.0], [-19.232, 0.0, 0.0], [8.878, -1.29, 39.696]], "species": ["Ta", "Ta", "Ta", "Ta", "Ta", "Ta", "Ta", "Ta", "Ta", "Ta", "Ta", "Ta", "C", "C", "C", "C", "C", "C", "C", "C", "C", "C", "C", "C", "Ta", "Ta", "Ta", "Ta", "Ta", "Ta", "Ta", "Ta", "Ta", "Ta", "Ta", "Ta", "Si", "Si", "Si", "Si", "Si", "Si", "Si", "Si", "Si", "Si", "Si", "Si", "Si", "Si", "Si", "Si", "Si", "Si", "Si", "Si", "Si", "Si", "Si", "Si", "Si", "Si", "Si", "Si", "Si", "Si", "Si", "Si", "Si", "Si", "Si", "Si", "Si", "Si", "Si", "Si", "Si", "Si", "Si", "Si", "Si", "Si", "Si", "Si", "Si", "Si", "Si", "Si", "Si", "Si", "Si", "Si", "Si", "Si", "Si", "Si", "Si", "Si", "Si", "Si", "Si", "Si", "Si", "Si", "Si", "Si", "Si", "Si", "Si", "Si", "Si", "Si", "Si", "Si", "Si", "Si", "Si", "Si", "Si", "Si", "Si", "Si", "Si", "Si", "Si", "Si", "Si", "Si", "Si", "Si", "Si", "Si", "Si", "Si", "Si", "Si", "Si", "Si", "Si", "Si", "Si", "Si", "Si", "Si", "Si", "Si", "Si", "Si", "Si", "Si", "Si", "Si", "Si", "Si", "Si", "Si", "Si", "Si", "Si", "Si", "Si", "Si", "Si", "Si", "Si", "Si", "Si", "Ta", "Ta", "Ta", "Ta", "Ta", "Ta", "Ta", "Ta", "Ta", "Ta", "Ta", "Ta", "C", "C", "C", "C", "C", "C", "C", "C", "C", "C", "C", "C", "Ta", "Ta", "Ta", "Ta", "Ta", "Ta", "Ta", "Ta", "Ta", "Ta", "Ta", "Ta", "Ta", "Ta", "Ta", "Ta", "Ta", "Ta", "Ta", "Ta", "Ta", "Ta", "Ta", "Ta", "C", "C", "C", "C", "C", "C", "C", "C", "C", "C", "C", "C", "Ta", "Ta", "Ta", "Ta", "Ta", "Ta", "Ta", "Ta", "Ta", "Ta", "Ta", "Ta"], "cartesian_positions_angstrom": [[-8.246, 1.681, -16.213], [-13.029, 4.437, -16.256], [-6.635, 4.423, -16.203], [-16.267, 4.464, -16.244], [-5.03, 1.712, -16.194], [-14.648, 1.723, -16.27], [-9.856, 4.43, -16.209], [-17.877, 1.766, -16.223], [-11.429, 1.708, -16.196], [-3.412, 4.47, -16.162], [-0.227, 4.486, -16.16], [-1.837, 1.771, -16.137], [-8.243, 5.311, -15.007], [-9.847, 2.594, -15.006], [-14.649, 5.354, -15.069], [-16.243, 2.653, -15.039], [-6.647, 2.59, -15.008], [-13.04, 2.64, -15.043], [-5.054, 5.366, -14.976], [-11.433, 5.313, -14.98], [-17.854, 5.394, -14.986], [-1.822, 5.405, -14.919], [-3.455, 2.651, -14.945], [-0.217, 2.68, -14.926], [-16.258, 0.835, -13.85], [-8.242, 3.467, -13.834], [-5.076, 3.539, -13.81], [-14.634, 3.551, -13.83], [-13.073, 0.787, -13.834], [-6.644, 0.796, -13.732], [-0.199, 0.863, -13.717], [-3.474, 0.812, -13.681], [-17.795, 3.532, -13.698], [-11.442, 3.504, -13.684], [-1.823, 3.611, -13.66], [-9.791, 0.75, -13.68], [-17.693, 1.698, -11.839], [-16.061, 4.65, -11.865], [-8.132, 4.964, -11.777], [-5.02, 1.998, -11.764], [-13.42, 2.305, -11.79], [-13.236, 4.621, -11.81], [-19.225, 4.584, -11.785], [-3.682, 4.198, -11.702], [-2.369, 2.063, -11.659], [-9.546, 2.709, -11.66], [-10.631, 4.808, -11.594], [-5.643, 1.288, -9.614], [-15.455, 5.386, -9.669], [-7.697, 0.158, -9.585], [-13.517, 1.366, -9.651], [-3.804, 5.259, -9.562], [-1.927, 1.219, -9.532], [-9.568, 1.602, -9.545], [-11.476, 0.172, -9.57], [-17.384, 1.282, -9.547], [-19.249, 5.301, -9.545], [-7.66, 4.136, -7.723], [-5.765, 2.702, -7.723], [-11.552, 4.156, -7.709], [-13.465, 2.749, -7.737], [-1.938, 2.62, -7.646], [-15.404, 4.056, -7.729], [-17.327, 2.698, -7.682], [-3.831, 3.985, -7.632], [-0.039, 3.982, -7.636], [-9.606, 2.859, -7.624], [-13.471, 1.389, -5.796], [-9.616, 1.385, -5.781], [-5.777, 1.366, -5.778], [-1.928, 1.303, -5.726], [-17.305, 1.334, -5.763], [-11.551, 0.034, -5.765], [-7.686, 0.017, -5.774], [-3.863, -0.016, -5.766], [-0.001, -0.024, -5.767], [-15.378, -0.01, -5.799], [-11.539, 4.08, -3.846], [-7.693, 4.08, -3.846], [-3.846, 4.08, -3.846], [0.0, 4.08, -3.846], [-15.386, 4.08, -3.846], [-9.616, 2.72, -3.846], [-5.77, 2.72, -3.846], [-1.923, 2.72, -3.846], [-17.309, 2.72, -3.846], [-13.462, 2.72, -3.846], [-9.616, 1.36, -1.923], [-5.77, 1.36, -1.923], [-1.923, 1.36, -1.923], [-17.309, 1.36, -1.923], [-13.462, 1.36, -1.923], [-7.693, 0.0, -1.923], [-3.846, 0.0, -1.923], [-19.232, 0.0, -1.923], [-15.386, 0.0, -1.923], [-11.539, 0.0, -1.923], [-7.693, 4.08, 0.0], [-3.846, 4.08, 0.0], [0.0, 4.08, 0.0], [-15.386, 4.08, 0.0], [-11.539, 4.08, 0.0], [-5.77, 2.72, 0.0], [-1.923, 2.72, 0.0], [-17.309, 2.72, 0.0], [-13.462, 2.72, 0.0], [-9.616, 2.72, 0.0], [-5.77, 1.36, 1.923], [-1.923, 1.36, 1.923], [-17.309, 1.36, 1.923], [-13.462, 1.36, 1.923], [-9.616, 1.36, 1.923], [-3.846, 0.0, 1.923], [-19.232, 0.0, 1.923], [-15.386, 0.0, 1.923], [-11.539, 0.0, 1.923], [-7.693, 0.0, 1.923], [-3.846, 4.08, 3.846], [0.0, 4.08, 3.846], [-15.386, 4.08, 3.846], [-11.539, 4.08, 3.846], [-7.693, 4.08, 3.846], [-1.923, 2.72, 3.846], [-17.309, 2.72, 3.846], [-13.462, 2.72, 3.846], [-9.616, 2.72, 3.846], [-5.77, 2.72, 3.846], [-1.91, 1.369, 5.772], [-17.318, 1.341, 5.782], [-13.452, 1.344, 5.784], [-9.635, 1.37, 5.774], [-5.772, 1.398, 5.766], [0.006, -0.016, 5.791], [-15.383, -0.035, 5.801], [-11.548, -0.019, 5.792], [-7.692, 0.054, 5.726], [-3.852, 0.053, 5.726], [-15.387, 3.908, 7.649], [-1.962, 2.796, 7.647], [-9.581, 2.795, 7.649], [-5.775, 2.809, 7.651], [-3.865, 4.152, 7.63], [-7.684, 4.155, 7.632], [-11.517, 4.079, 7.748], [-19.255, 4.075, 7.744], [-13.423, 2.638, 7.755], [-17.349, 2.635, 7.754], [-3.888, 0.108, 9.504], [-7.658, 0.11, 9.506], [-15.385, 5.137, 9.589], [-2.009, 1.499, 9.57], [-9.536, 1.503, 9.574], [-5.773, 1.488, 9.576], [-13.483, 1.129, 9.603], [-17.29, 1.127, 9.603], [-0.15, 0.038, 9.663], [-11.392, 0.039, 9.668], [-7.969, 4.701, 11.642], [-3.561, 4.689, 11.633], [-2.214, 2.576, 11.694], [-9.325, 2.582, 11.699], [-15.386, 3.98, 11.699], [-14.126, 1.854, 11.704], [-16.646, 1.853, 11.703], [-5.773, 2.254, 11.778], [-10.646, 4.755, 11.788], [-0.898, 4.752, 11.782], [-5.777, 0.458, 13.632], [-7.417, 3.158, 13.639], [-4.127, 3.154, 13.636], [-9.075, 0.493, 13.68], [-2.468, 0.491, 13.674], [-15.386, 0.554, 13.701], [-18.523, 0.513, 13.746], [-12.247, 0.513, 13.752], [-16.948, 3.27, 13.802], [-13.822, 3.27, 13.804], [-0.858, 3.204, 13.822], [-10.682, 3.205, 13.828], [-5.773, 4.063, 14.849], [-7.374, 1.339, 14.869], [-4.171, 1.338, 14.865], [-9.036, 4.104, 14.938], [-2.507, 4.103, 14.932], [-10.638, 1.372, 14.98], [-0.905, 1.371, 14.972], [-12.218, 4.17, 15.02], [-18.554, 4.169, 15.014], [-16.961, 1.448, 15.017], [-13.81, 1.448, 15.021], [-15.385, 4.158, 15.048], [-7.379, 4.984, 16.098], [-5.773, 2.264, 16.099], [-4.163, 4.984, 16.091], [-8.968, 2.273, 16.139], [-2.575, 2.275, 16.132], [-0.954, 5.036, 16.205], [-10.59, 5.036, 16.215], [-12.197, 2.327, 16.22], [-18.576, 2.325, 16.211], [-13.794, 5.06, 16.229], [-16.978, 5.06, 16.224], [-15.386, 2.315, 16.249], [-12.183, 0.472, 18.634], [-10.582, 3.189, 18.616], [-15.384, 0.476, 18.651], [-13.782, 3.196, 18.647], [-18.591, 0.465, 18.62], [-16.986, 3.191, 18.639], [-2.569, 0.458, 18.574], [-0.965, 3.18, 18.6], [-5.777, 0.461, 18.54], [-4.173, 3.18, 18.551], [-8.981, 0.466, 18.585], [-7.377, 3.184, 18.554], [-13.775, 1.38, 19.878], [-12.175, 4.096, 19.868], [-16.992, 1.375, 19.863], [-15.383, 4.101, 19.874], [-0.973, 1.363, 19.831], [-18.6, 4.092, 19.85], [-4.177, 1.368, 19.792], [-2.576, 4.082, 19.806], [-7.374, 1.376, 19.795], [-5.775, 4.091, 19.783], [-10.574, 1.374, 19.848], [-8.974, 4.095, 19.818], [-12.165, 2.284, 21.107], [-10.57, 5.002, 21.086], [-15.382, 2.285, 21.098], [-13.773, 5.005, 21.106], [-18.608, 2.275, 21.076], [-16.995, 5.002, 21.09], [-2.579, 2.268, 21.045], [-0.98, 4.989, 21.062], [-5.774, 2.281, 21.02], [-4.176, 4.993, 21.03], [-8.968, 2.284, 21.054], [-7.374, 5.002, 21.03]]}}, {"contact_face": "(0001)", "contact_strains_percent": [3.1, 1.0], "area_angstrom2": 104.6, "formula": "C36Si132Ta74", "electron_barrier_eV": 0.33, "hole_barrier_eV": 0.79, "interface_energy_J_per_m2": 1.18, "k_mesh": [4, 2, 1], "largest_force_eV_per_angstrom": 0.086, "relaxation_settled": true, "thickest_mixed_layer_angstrom": 0.3, "contact_atoms": 110, "contact_atoms_over_3.6_angstrom_from_the_semiconductors": 72, "structure_from_the_learned_potential": {"lattice_angstrom": [[-7.693, 5.44, 0.0], [-3.846, -10.879, 0.0], [-2.343, 4.401, 39.694]], "species": ["Ta", "Ta", "Ta", "Ta", "Ta", "Ta", "Ta", "Ta", "Ta", "Ta", "Ta", "Ta", "C", "C", "C", "C", "C", "C", "C", "C", "C", "C", "C", "C", "Ta", "Ta", "Ta", "Ta", "Ta", "Ta", "Ta", "Ta", "Ta", "Ta", "Ta", "Ta", "Si", "Si", "Si", "Si", "Si", "Si", "Si", "Si", "Si", "Si", "Si", "Ta", "Si", "Si", "Si", "Si", "Si", "Si", "Si", "Si", "Si", "Si", "Si", "Si", "Si", "Si", "Si", "Si", "Si", "Si", "Si", "Si", "Si", "Si", "Si", "Si", "Si", "Si", "Si", "Si", "Si", "Si", "Si", "Si", "Si", "Si", "Si", "Si", "Si", "Si", "Si", "Si", "Si", "Si", "Si", "Si", "Si", "Si", "Si", "Si", "Si", "Si", "Si", "Si", "Si", "Si", "Si", "Si", "Si", "Si", "Si", "Si", "Si", "Si", "Si", "Si", "Si", "Si", "Si", "Si", "Si", "Si", "Si", "Si", "Si", "Si", "Si", "Si", "Si", "Si", "Si", "Si", "Si", "Si", "Si", "Si", "Si", "Si", "Si", "Si", "Si", "Si", "Si", "Si", "Si", "Si", "Si", "Si", "Si", "Si", "Si", "Si", "Si", "Si", "Si", "Si", "Si", "Si", "Si", "Si", "Si", "Si", "Ta", "Si", "Si", "Si", "Si", "Si", "Si", "Si", "Si", "Si", "Si", "Si", "Ta", "Ta", "Ta", "Ta", "Ta", "Ta", "Ta", "Ta", "Ta", "Ta", "Ta", "Ta", "C", "C", "C", "C", "C", "C", "C", "C", "C", "C", "C", "C", "Ta", "Ta", "Ta", "Ta", "Ta", "Ta", "Ta", "Ta", "Ta", "Ta", "Ta", "Ta", "Ta", "Ta", "Ta", "Ta", "Ta", "Ta", "Ta", "Ta", "Ta", "Ta", "Ta", "Ta", "C", "C", "C", "C", "C", "C", "C", "C", "C", "C", "C", "C", "Ta", "Ta", "Ta", "Ta", "Ta", "Ta", "Ta", "Ta", "Ta", "Ta", "Ta", "Ta"], "cartesian_positions_angstrom": [[-3.667, -1.754, -16.226], [-3.339, 1.441, -16.223], [-6.244, 0.047, -16.217], [-5.926, 3.24, -16.216], [-8.807, 1.86, -16.202], [-4.3, -8.114, -16.188], [-0.793, -0.414, -16.184], [-6.557, -3.124, -16.172], [-6.861, -6.267, -16.174], [-3.992, -4.935, -16.166], [-9.114, -1.311, -16.161], [-9.44, -4.482, -16.146], [-4.413, -0.099, -15.047], [-7.003, 1.713, -15.008], [-7.939, -7.761, -14.992], [-5.387, -9.61, -14.982], [-4.746, -3.279, -14.97], [-7.291, -1.428, -14.961], [-1.865, -1.897, -14.958], [-5.032, -6.433, -14.96], [-10.518, -6.007, -14.958], [-10.188, -2.839, -14.948], [-2.178, -5.097, -14.928], [-7.635, -4.637, -14.903], [-5.173, 1.566, -13.858], [-2.918, -3.379, -13.802], [-5.441, -1.596, -13.763], [-6.104, -7.946, -13.757], [-2.663, -0.179, -13.74], [-3.244, -6.645, -13.745], [-8.043, 0.252, -13.731], [-7.704, 3.356, -13.729], [-3.62, -9.812, -13.725], [-8.711, -6.189, -13.719], [-8.334, -2.924, -13.693], [-5.836, -4.779, -13.67], [-3.443, 1.763, -11.775], [-3.382, -1.64, -11.722], [-9.88, -3.429, -11.747], [-1.401, -3.246, -11.733], [-0.904, -0.75, -11.717], [-5.81, 2.916, -11.701], [-4.544, -8.422, -11.659], [-4.659, -6.057, -11.66], [-7.786, -1.241, -11.657], [-6.167, -2.983, -11.659], [-7.188, -6.501, -11.652], [-5.433, 0.041, -11.511], [-1.826, -4.129, -9.629], [-5.688, -9.442, -9.657], [-5.878, 1.581, -9.623], [-9.637, -4.235, -9.6], [-7.668, -0.104, -9.596], [-0.074, -0.072, -9.596], [-3.905, -5.267, -9.594], [-7.607, -5.439, -9.574], [-3.725, -0.031, -9.625], [-5.816, -3.931, -9.513], [-9.633, -2.732, -7.755], [-1.914, -2.759, -7.703], [-3.845, -6.764, -7.755], [-5.758, -8.131, -7.716], [-3.806, -1.352, -7.669], [-7.665, -6.792, -7.677], [-7.726, 4.049, -7.677], [-7.696, -1.378, -7.648], [-5.761, 2.762, -7.639], [-5.76, -2.641, -7.612], [-5.757, -4.086, -5.759], [-5.76, 1.336, -5.762], [-1.936, -4.088, -5.763], [-5.751, -9.5, -5.786], [-9.625, -4.064, -5.792], [-3.814, 0.011, -5.761], [-7.697, -5.422, -5.764], [-0.001, 0.002, -5.772], [-3.844, -5.457, -5.781], [-7.709, 0.009, -5.757], [-3.846, -1.36, -3.846], [-7.693, -6.8, -3.846], [-7.693, 4.08, -3.846], [-3.846, -6.8, -3.846], [-7.693, -1.36, -3.846], [-5.77, -8.159, -3.846], [-5.77, -2.72, -3.846], [-9.616, -2.72, -3.846], [-1.923, -2.72, -3.846], [-5.77, 2.72, -3.846], [-5.77, -9.519, -1.923], [-5.77, -4.08, -1.923], [-9.616, -4.08, -1.923], [-1.923, -4.08, -1.923], [-5.77, 1.36, -1.923], [-3.846, -5.44, -1.923], [-3.846, 0.0, -1.923], [-7.693, 0.0, -1.923], [0.0, 0.0, -1.923], [-7.693, -5.44, -1.923], [-3.846, -6.8, 0.0], [-3.846, -1.36, 0.0], [-7.693, -1.36, 0.0], [-7.693, 4.08, 0.0], [-7.693, -6.8, 0.0], [-1.923, -2.72, 0.0], [-5.77, -8.159, 0.0], [-5.77, 2.72, 0.0], [-9.616, -2.72, 0.0], [-5.77, -2.72, 0.0], [-1.923, -4.08, 1.923], [-5.77, -9.519, 1.923], [-5.77, 1.36, 1.923], [-9.616, -4.08, 1.923], [-5.77, -4.08, 1.923], [0.0, 0.0, 1.923], [-3.846, -5.44, 1.923], [-7.693, -5.44, 1.923], [-7.693, 0.0, 1.923], [-3.846, 0.0, 1.923], [-7.693, 4.08, 3.846], [-3.846, -6.8, 3.846], [-7.693, -6.8, 3.846], [-7.693, -1.36, 3.846], [-3.846, -1.36, 3.846], [-9.616, -2.72, 3.846], [-1.923, -2.72, 3.846], [-5.77, -2.72, 3.846], [-5.77, 2.72, 3.846], [-5.77, -8.159, 3.846], [-9.634, -4.077, 5.775], [-1.908, -4.086, 5.767], [-5.787, -4.097, 5.761], [-5.77, 1.386, 5.794], [-5.765, -9.546, 5.755], [-7.672, 0.016, 5.752], [-0.002, -0.034, 5.805], [-3.856, 0.006, 5.756], [-7.72, -5.439, 5.761], [-3.85, -5.429, 5.774], [-3.809, -1.425, 7.621], [-9.602, -2.638, 7.649], [-7.704, -6.838, 7.646], [-5.796, -8.167, 7.647], [-5.779, -2.699, 7.659], [-3.893, -6.817, 7.673], [-7.694, -1.313, 7.683], [-1.914, -2.76, 7.712], [-5.781, 2.703, 7.772], [-7.693, 4.092, 7.794], [-3.781, -0.085, 9.495], [-7.759, -5.489, 9.545], [-3.813, -10.612, 9.549], [-9.508, -3.957, 9.546], [-5.75, 1.205, 9.61], [-5.844, -9.43, 9.605], [-2.078, -4.151, 9.614], [-5.694, -3.945, 9.627], [-7.785, 0.019, 9.622], [-3.908, -5.635, 9.698], [-6.134, -5.422, 11.588], [-7.747, -1.132, 11.647], [-3.46, -0.909, 11.666], [-8.603, -6.586, 11.657], [-7.154, 4.974, 11.675], [-4.927, 1.916, 11.671], [-5.996, -8.216, 11.664], [-2.264, -3.044, 11.672], [-5.685, -2.479, 11.678], [-8.538, -3.481, 11.697], [-3.762, -6.96, 11.72], [-7.601, 2.643, 11.814], [-3.457, 0.851, 13.667], [-9.302, -1.883, 13.693], [-9.521, -5.048, 13.735], [-4.43, -8.696, 13.746], [-0.902, -1.031, 13.755], [-8.885, 1.306, 13.764], [-6.347, -0.595, 13.781], [-3.814, -2.367, 13.768], [-4.145, -5.53, 13.82], [-7.008, -6.866, 13.81], [-6.654, -3.736, 13.812], [-6.04, 2.637, 13.862], [-1.645, 0.666, 14.933], [-10.304, -3.4, 14.961], [-2.296, -5.669, 14.969], [-7.436, -2.032, 14.97], [-4.522, -0.683, 14.968], [-7.083, 1.095, 14.985], [-5.16, -7.044, 14.994], [-6.796, 4.322, 14.992], [-1.96, -2.519, 14.992], [-4.196, 2.475, 15.012], [-4.859, -3.857, 15.03], [-7.757, -5.216, 15.028], [-2.716, -0.839, 16.176], [-8.18, -0.39, 16.197], [-11.377, -4.913, 16.19], [-5.259, 0.961, 16.2], [-6.233, -8.566, 16.202], [-8.502, -3.532, 16.202], [-3.35, -7.194, 16.213], [-3.032, -4.014, 16.213], [-5.606, -2.198, 16.227], [-7.85, 2.774, 16.225], [-8.824, -6.724, 16.23], [-5.936, -5.382, 16.238], [-9.548, -5.062, 18.629], [-4.418, -8.691, 18.626], [-0.896, -0.986, 18.622], [-8.91, 1.28, 18.634], [-9.229, -1.888, 18.632], [-6.983, -6.879, 18.637], [-3.458, 0.824, 18.625], [-3.782, -2.348, 18.632], [-4.098, -5.52, 18.64], [-6.024, 2.636, 18.63], [-6.346, -0.537, 18.632], [-6.662, -3.703, 18.64], [-10.296, -3.397, 19.855], [-5.165, -7.03, 19.862], [-1.643, 0.676, 19.85], [-1.965, -2.498, 19.857], [-2.283, -5.669, 19.867], [-7.73, -5.214, 19.86], [-4.205, 2.486, 19.854], [-4.527, -0.686, 19.857], [-4.845, -3.856, 19.868], [-6.772, 4.304, 19.848], [-7.093, 1.126, 19.857], [-7.411, -2.039, 19.863], [-8.48, -3.552, 21.084], [-3.353, -7.181, 21.091], [-11.366, -4.912, 21.069], [-7.841, 2.791, 21.076], [-8.162, -0.379, 21.093], [-5.918, -5.368, 21.092], [-6.237, -8.544, 21.08], [-2.714, -0.837, 21.081], [-3.033, -4.008, 21.097], [-8.805, -6.73, 21.073], [-5.278, 0.976, 21.08], [-5.596, -2.195, 21.091]]}, "structure_relaxed_in_r2scan": {"lattice_angstrom": [[-7.693, 5.44, 0.0], [-3.846, -10.879, 0.0], [-2.354, 4.43, 39.708]], "species": ["Ta", "Ta", "Ta", "Ta", "Ta", "Ta", "Ta", "Ta", "Ta", "Ta", "Ta", "Ta", "C", "C", "C", "C", "C", "C", "C", "C", "C", "C", "C", "C", "Ta", "Ta", "Ta", "Ta", "Ta", "Ta", "Ta", "Ta", "Ta", "Ta", "Ta", "Ta", "Si", "Si", "Si", "Si", "Si", "Si", "Si", "Si", "Si", "Si", "Si", "Ta", "Si", "Si", "Si", "Si", "Si", "Si", "Si", "Si", "Si", "Si", "Si", "Si", "Si", "Si", "Si", "Si", "Si", "Si", "Si", "Si", "Si", "Si", "Si", "Si", "Si", "Si", "Si", "Si", "Si", "Si", "Si", "Si", "Si", "Si", "Si", "Si", "Si", "Si", "Si", "Si", "Si", "Si", "Si", "Si", "Si", "Si", "Si", "Si", "Si", "Si", "Si", "Si", "Si", "Si", "Si", "Si", "Si", "Si", "Si", "Si", "Si", "Si", "Si", "Si", "Si", "Si", "Si", "Si", "Si", "Si", "Si", "Si", "Si", "Si", "Si", "Si", "Si", "Si", "Si", "Si", "Si", "Si", "Si", "Si", "Si", "Si", "Si", "Si", "Si", "Si", "Si", "Si", "Si", "Si", "Si", "Si", "Si", "Si", "Si", "Si", "Si", "Si", "Si", "Si", "Si", "Si", "Si", "Si", "Si", "Si", "Ta", "Si", "Si", "Si", "Si", "Si", "Si", "Si", "Si", "Si", "Si", "Si", "Ta", "Ta", "Ta", "Ta", "Ta", "Ta", "Ta", "Ta", "Ta", "Ta", "Ta", "Ta", "C", "C", "C", "C", "C", "C", "C", "C", "C", "C", "C", "C", "Ta", "Ta", "Ta", "Ta", "Ta", "Ta", "Ta", "Ta", "Ta", "Ta", "Ta", "Ta", "Ta", "Ta", "Ta", "Ta", "Ta", "Ta", "Ta", "Ta", "Ta", "Ta", "Ta", "Ta", "C", "C", "C", "C", "C", "C", "C", "C", "C", "C", "C", "C", "Ta", "Ta", "Ta", "Ta", "Ta", "Ta", "Ta", "Ta", "Ta", "Ta", "Ta", "Ta"], "cartesian_positions_angstrom": [[-3.686, -1.714, -16.204], [-3.34, 1.477, -16.195], [-6.256, 0.081, -16.207], [-5.939, 3.277, -16.223], [-8.826, 1.895, -16.187], [-4.299, -8.08, -16.189], [-0.812, -0.377, -16.174], [-6.569, -3.094, -16.163], [-6.865, -6.242, -16.16], [-3.991, -4.894, -16.162], [-9.115, -1.274, -16.16], [-9.436, -4.447, -16.131], [-4.425, -0.072, -15.033], [-6.995, 1.745, -15.014], [-7.949, -7.736, -15.012], [-5.39, -9.568, -14.97], [-4.766, -3.238, -14.968], [-7.288, -1.407, -14.966], [-1.894, -1.864, -14.961], [-5.016, -6.411, -14.971], [-10.544, -5.974, -14.968], [-10.184, -2.804, -14.962], [-2.194, -5.059, -14.938], [-7.634, -4.616, -14.904], [-5.177, 1.605, -13.857], [-2.944, -3.333, -13.766], [-5.458, -1.555, -13.714], [-6.09, -7.89, -13.723], [-2.667, -0.133, -13.705], [-3.216, -6.611, -13.737], [-8.065, 0.298, -13.729], [-7.73, 3.388, -13.742], [-3.604, -9.757, -13.734], [-8.721, -6.188, -13.729], [-8.314, -2.894, -13.658], [-5.837, -4.755, -13.676], [-3.434, 1.792, -11.674], [-3.33, -1.607, -11.673], [-9.913, -3.276, -11.73], [-1.322, -3.388, -11.808], [-0.879, -0.76, -11.714], [-5.911, 2.984, -11.746], [-4.583, -8.448, -11.659], [-4.694, -6.066, -11.672], [-7.746, -1.188, -11.692], [-6.181, -3.058, -11.684], [-7.329, -6.605, -11.617], [-5.458, 0.157, -11.478], [-1.789, -4.142, -9.65], [-5.755, -9.51, -9.663], [-5.921, 1.746, -9.686], [-9.609, -4.202, -9.62], [-7.602, -0.11, -9.594], [-0.048, -0.049, -9.606], [-3.898, -5.27, -9.623], [-7.598, -5.442, -9.577], [-3.684, -0.272, -9.68], [-5.813, -3.925, -9.52], [-9.622, -2.722, -7.758], [-1.896, -2.785, -7.702], [-3.86, -6.775, -7.777], [-5.778, -8.158, -7.735], [-3.813, -1.418, -7.659], [-7.67, -6.787, -7.672], [-7.732, 4.069, -7.674], [-7.676, -1.374, -7.64], [-5.771, 2.782, -7.623], [-5.772, -2.68, -7.58], [-5.759, -4.114, -5.739], [-5.759, 1.333, -5.766], [-1.927, -4.1, -5.76], [-5.761, -9.498, -5.786], [-9.626, -4.056, -5.794], [-3.816, -0.005, -5.776], [-7.704, -5.427, -5.759], [-0.006, 0.015, -5.769], [-3.838, -5.473, -5.791], [-7.703, 0.004, -5.751], [-3.846, -1.36, -3.846], [-7.693, -6.8, -3.846], [-7.693, 4.08, -3.846], [-3.846, -6.8, -3.846], [-7.693, -1.36, -3.846], [-5.77, -8.159, -3.846], [-5.77, -2.72, -3.846], [-9.616, -2.72, -3.846], [-1.923, -2.72, -3.846], [-5.77, 2.72, -3.846], [-5.77, -9.519, -1.923], [-5.77, -4.08, -1.923], [-9.616, -4.08, -1.923], [-1.923, -4.08, -1.923], [-5.77, 1.36, -1.923], [-3.846, -5.44, -1.923], [-3.846, 0.0, -1.923], [-7.693, 0.0, -1.923], [0.0, 0.0, -1.923], [-7.693, -5.44, -1.923], [-3.846, -6.8, 0.0], [-3.846, -1.36, 0.0], [-7.693, -1.36, 0.0], [-7.693, 4.08, 0.0], [-7.693, -6.8, 0.0], [-1.923, -2.72, 0.0], [-5.77, -8.159, 0.0], [-5.77, 2.72, 0.0], [-9.616, -2.72, 0.0], [-5.77, -2.72, 0.0], [-1.923, -4.08, 1.923], [-5.77, -9.519, 1.923], [-5.77, 1.36, 1.923], [-9.616, -4.08, 1.923], [-5.77, -4.08, 1.923], [0.0, 0.0, 1.923], [-3.846, -5.44, 1.923], [-7.693, -5.44, 1.923], [-7.693, 0.0, 1.923], [-3.846, 0.0, 1.923], [-7.693, 4.08, 3.846], [-3.846, -6.8, 3.846], [-7.693, -6.8, 3.846], [-7.693, -1.36, 3.846], [-3.846, -1.36, 3.846], [-9.616, -2.72, 3.846], [-1.923, -2.72, 3.846], [-5.77, -2.72, 3.846], [-5.77, 2.72, 3.846], [-5.77, -8.159, 3.846], [-9.615, -4.083, 5.777], [-1.896, -4.082, 5.769], [-5.773, -4.095, 5.763], [-5.758, 1.386, 5.796], [-5.746, -9.552, 5.747], [-7.66, 0.015, 5.753], [0.018, -0.037, 5.796], [-3.843, 0.012, 5.757], [-7.701, -5.447, 5.766], [-3.834, -5.43, 5.775], [-3.795, -1.395, 7.638], [-9.573, -2.652, 7.655], [-7.665, -6.848, 7.654], [-5.752, -8.178, 7.636], [-5.75, -2.692, 7.654], [-3.855, -6.82, 7.673], [-7.675, -1.311, 7.685], [-1.903, -2.74, 7.703], [-5.751, 2.694, 7.78], [-7.664, 4.088, 7.778], [-3.757, -0.07, 9.542], [-7.65, -5.487, 9.538], [-3.778, -10.666, 9.563], [-9.455, -4.0, 9.545], [-5.744, 1.243, 9.665], [-5.793, -9.434, 9.594], [-2.066, -4.116, 9.609], [-5.643, -3.933, 9.63], [-7.774, 0.023, 9.627], [-3.857, -5.659, 9.704], [-5.978, -5.481, 11.596], [-7.724, -1.204, 11.607], [-3.275, -0.844, 11.708], [-8.532, -6.529, 11.608], [-7.122, 4.755, 11.631], [-4.836, 1.979, 11.708], [-5.899, -8.182, 11.606], [-2.246, -3.017, 11.682], [-5.722, -2.573, 11.673], [-8.686, -3.414, 11.722], [-3.656, -6.919, 11.738], [-7.513, 2.41, 11.759], [-3.491, 0.84, 13.684], [-9.356, -1.837, 13.694], [-9.585, -5.064, 13.72], [-4.462, -8.644, 13.75], [-0.982, -1.019, 13.68], [-8.92, 1.319, 13.78], [-6.419, -0.556, 13.781], [-3.884, -2.363, 13.735], [-4.19, -5.509, 13.841], [-7.052, -6.85, 13.79], [-6.709, -3.737, 13.796], [-6.069, 2.668, 13.86], [-1.668, 0.697, 14.92], [-10.336, -3.38, 14.967], [-2.334, -5.639, 15.001], [-7.463, -2.016, 14.977], [-4.576, -0.685, 14.97], [-7.113, 1.132, 15.024], [-5.199, -7.04, 15.016], [-6.845, 4.328, 15.011], [-2.011, -2.506, 14.986], [-4.24, 2.498, 15.03], [-4.914, -3.835, 15.027], [-7.81, -5.213, 15.018], [-2.754, -0.828, 16.154], [-8.213, -0.368, 16.204], [-11.416, -4.895, 16.167], [-5.302, 0.962, 16.206], [-6.28, -8.557, 16.194], [-8.537, -3.516, 16.187], [-3.388, -7.173, 16.231], [-3.077, -3.991, 16.22], [-5.641, -2.18, 16.228], [-7.897, 2.803, 16.219], [-8.856, -6.699, 16.239], [-5.978, -5.368, 16.226], [-9.574, -5.026, 18.632], [-4.444, -8.656, 18.632], [-0.922, -0.952, 18.625], [-8.939, 1.32, 18.633], [-9.252, -1.851, 18.643], [-7.01, -6.843, 18.641], [-3.483, 0.86, 18.628], [-3.807, -2.306, 18.628], [-4.123, -5.48, 18.646], [-6.051, 2.674, 18.636], [-6.376, -0.495, 18.637], [-6.688, -3.664, 18.643], [-10.322, -3.365, 19.865], [-5.191, -6.996, 19.87], [-1.673, 0.708, 19.86], [-1.992, -2.461, 19.866], [-2.308, -5.632, 19.872], [-7.756, -5.18, 19.868], [-4.234, 2.522, 19.863], [-4.554, -0.649, 19.864], [-4.869, -3.82, 19.873], [-6.8, 4.337, 19.86], [-7.121, 1.165, 19.867], [-7.437, -2.006, 19.872], [-8.502, -3.52, 21.099], [-3.373, -7.149, 21.101], [-11.396, -4.883, 21.084], [-7.867, 2.826, 21.098], [-8.183, -0.344, 21.103], [-5.938, -5.335, 21.106], [-6.268, -8.508, 21.091], [-2.744, -0.805, 21.101], [-3.054, -3.97, 21.11], [-8.83, -6.696, 21.092], [-5.307, 1.012, 21.093], [-5.619, -2.164, 21.102]]}}], "notes_on_the_results": {"notes": ["the search could add or remove atoms at the chemical potentials given, as if from a reservoir, and the interface energy includes what that gained; had the two crystals been their only source, with pure elements left over, the same cells would give 1.05 J/m², or less if those elements reacted in turn"]}, "run_times": ["structure search with the learned potential PET-MAD, 7 runs (187 to 242 atoms): 714 to 1,180 s each on 16 vCPUs (AMD EPYC, Intel Xeon).", "r²SCAN relaxation in our DFT code, 3 runs (194 to 242 atoms): 406 to 960 s each on 16 vCPUs (AMD EPYC).", "r²SCAN single point in our DFT code (194 atoms): 1,817 s on 16 vCPUs (Intel Xeon).", "r²SCAN single point in our DFT code (239 atoms): 132 s on 60 vCPUs (AMD EPYC).", "r²SCAN single point in our DFT code (242 atoms): 180 s on 16 vCPUs (AMD EPYC)."]}